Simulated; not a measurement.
{"formula": "C18H10Br2Cl4N2", "space_group": "P2_1/c", "property": "orbital make-up of the electronic states", "method": {"name": "r²SCAN+rVV10, with Löwdin's projections of the states", "program": "our DFT code", "known_error": "In our tests on 61 crystals, our DFT code and VASP agreed within 0.05 eV on a centre and 1 point on a share nine times in ten, but another choice of orbitals often changes a share by 10 to 60% of itself, and typically moves a centre by 0.1 eV, or by 0.3 for an early metal's d and 0.7 for a metal's p."}, "notes": ["Our DFT code projects the states on free atoms' orbitals, made orthogonal by Löwdin's method, and our own script averages over energy, so counts and shares are approximate.", "A shell's centre is the mean energy of the middle 80% of its filled states, over all its element's atoms, and its marks are the means around their 10% and 90% points. Its count includes its share of the bonds, so a formally empty shell has one too.", "Energies are from the valence-band top, and states are counted down to −12 eV. A shell may have gaps between its marks, so its centre is a mean and needn't be a level. Weight in a distant band can pull a mark far out, and the centre too.", "The shares of the highest filled and the lowest empty state are means over any states that are degenerate with them. Those within 0.3 eV can differ, since a flatter band nearby can outweigh that state.", "The rest of the states lies in shells that aren't named, such as most elements' outer s, or in no orbital, as between the atoms.", "These states are calculated without spin–orbit coupling, which would split Br 4p.", "The remaining notes are on the crystal's structure and ground state.", "In a crystal of molecules, the gap in r²SCAN+rVV10 was typically 35 to 45% narrower than by G₀W₀ in our tests."], "caution": "Some of these results are doubtful; see the notes after them.", "values": {"filled_shells": {"C 2p": {"electrons_per_atom": 2.7, "centre_eV": -5.62, "lower_mark_eV": -10.3, "upper_mark_eV": -1.4}, "H 1s": {"electrons_per_atom": 0.6, "centre_eV": -6.68, "lower_mark_eV": -10.6, "upper_mark_eV": -3.9}, "N 2p": {"electrons_per_atom": 3.7, "centre_eV": -6.2, "lower_mark_eV": -10.7, "upper_mark_eV": -0.8}, "Br 4p": {"electrons_per_atom": 5.0, "centre_eV": -3.0, "lower_mark_eV": -6.1, "upper_mark_eV": -1.7}, "Cl 3p": {"electrons_per_atom": 5.0, "centre_eV": -4.35, "lower_mark_eV": -7.6, "upper_mark_eV": -2.4}}, "shares_within_0.3_eV_of_the_valence_band_top_percent": {"C 2p": 56, "N 2p": 31, "Br 4p": 8, "Cl 3p": 2, "the rest": 3}, "shares_within_0.3_eV_of_the_conduction_band_bottom_percent": {"C 2p": 81, "Cl 3p": 8, "H 1s": 1, "N 2p": 1, "Br 4p": 1, "the rest": 9}, "shares_of_the_highest_filled_state_percent": {"C 2p": 57, "N 2p": 31, "Br 4p": 6, "Cl 3p": 2, "the rest": 3}, "shares_of_the_lowest_empty_state_percent": {"C 2p": 81, "Cl 3p": 7, "N 2p": 1, "H 1s": 1, "the rest": 9}}, "structure": {"cell": {"a": 4.294, "b": 9.185, "c": 23.306, "beta": 98.66}, "sites": [["C", "4e", -0.0169, 0.1468, 0.4875], ["C", "4e", 0.0588, 0.0551, 0.7281], ["C", "4e", 0.1023, 0.469, 0.171], ["C", "4e", 0.1902, 0.5504, 0.0518], ["C", "4e", 0.1742, 0.0982, 0.5376], ["C", "4e", 0.227, 0.5265, 0.2722], ["C", "4e", 0.3168, 0.5738, 0.1582], ["C", "4e", 0.4385, 0.6325, 0.2605], ["C", "4e", 0.4829, 0.6552, 0.2035], ["H", "4e", 0.0401, 0.5915, 0.8632], ["H", "4e", 0.112, 0.6348, 0.7624], ["H", "4e", 0.3484, 0.264, 0.8061], ["H", "4e", 0.4541, 0.7056, 0.0973], ["H", "4e", 0.43, 0.1962, 0.205], ["N", "4e", 0.3765, 0.6026, 0.1017], ["Br", "4e", 0.1549, 0.4956, 0.35], ["Cl", "4e", -0.0421, 0.1696, 0.9724], ["Cl", "4e", 0.4075, 0.221, 0.5799]], "relaxed_in": "r²SCAN+rVV10", "starting_structure": "a measured one from the Crystallography Open Database"}, "ground_state": {"method": "r²SCAN+rVV10", "program": "our DFT code", "energy_above_hull_meV_per_atom": 298, "magnetic_order": "none"}, "notes_on_the_results": {"notes": ["What a shell has below the lowest energy that is counted, as in the 2s bands of N, O and F, is left out, so its count can be short. That limit may run through a band here, so the marks and centres of C 2p, H 1s and N 2p may depend on it.", "The remaining notes are on the crystal's structure and ground state.", "The crystal's relaxation moved far from the starting structure.", "Its volume ends 6% smaller and its cell's a ends 6% shorter than in the measured structure from which it began. The calculation leaves out thermal and zero-point expansion."]}, "run_times": {"this_property": ["Our DFT code, r²SCAN+rVV10 single point with density of states (72 atoms, 54 k-points, 234-point k-mesh for the density of states): 7.9 min on 16 vCPUs (Intel Xeon)."]}}